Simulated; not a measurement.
{"formula": "PdAl6Si2", "space_group": "P-62m", "property": "plasma frequency and Fermi velocity", "method": {"name": "r²SCAN", "program": "The DFT code and BoltzTraP2 26.3.1", "known_error": "In our tests on 28 metals, its plasma frequencies missed the measured ones by 13% in the median and were mostly too high, most of all in the magnets Fe and FeSn, at 1.7 and 2.6 times the measured."}, "notes": ["BoltzTraP2 interpolated the bands from 312 irreducible k-points. The sums over the Fermi surface are at 300 K, without spin–orbit coupling. The plasma frequency is Drude's, unscreened. All electrons are taken to have one mean free path λ, which isn't calculated. Correlations that make electrons heavier are left out."], "values": {"plasma_frequency_eV": 5.7, "rms_fermi_velocity_1e5_m_per_s": 8.64, "resistivity_times_mean_free_path_1e-16_ohm_m2": 14.8, "lowest_plasma_frequency_eV": 4.65, "highest_plasma_frequency_eV": 7.37, "resistivity_times_mean_free_path_along_best_axis_1e-16_ohm_m2": 9.82, "resistivity_times_mean_free_path_along_worst_axis_1e-16_ohm_m2": 19.8}, "structure": {"cell": {"a": 6.64, "c": 3.77}, "sites": [["Pd", "1a", 0, 0, 0], ["Al", "3f", 0.3935, 0, 0], ["Al", "3g", 0.741, 0, 0.5], ["Si", "2d", "1/3", "2/3", 0.5]], "relaxed_in": "r²SCAN", "starting_structure": "a calculated one from the Alexandria database"}, "ground_state": {"method": "r²SCAN", "program": "dft", "energy_above_hull_meV_per_atom": 92, "magnetic_order": "none"}, "notes_on_the_results": {"notes": ["The plasma frequency is 4.65 eV in the ab plane and 7.37 along c, with a root mean square of 5.70. On their own k-mesh, these sums have 0.27 states per eV and atom at the Fermi level.", "The resistivity times λ is 19.8 × 10⁻¹⁶ Ω m² in the ab plane and 9.82 along c, with a harmonic mean of 14.8."]}, "run_times": {"this_property": ["r²SCAN single point with band energies, 2 runs (9 atoms, 396 k-points): 13 s (bands at 56 k-points) and 14 s (bands at 126 k-points) on 4 vCPUs (AMD EPYC).", "r²SCAN single point with band energies, 3 runs (9 atoms, 396 k-points): from 8 s (bands at 312 k-points) to 13 s (bands at 320 k-points) on 16 vCPUs (AMD EPYC), summing to 30 s.", "BoltzTraP2, band interpolation and Boltzmann transport, 3 runs (9 atoms): from 13 s (7 bands, 126 irreducible k-points) to 15 s (7 bands, 56 irreducible k-points) on 4 vCPUs (AMD EPYC), summing to 42 s.", "Together these used 13 vCPU-minutes."]}}